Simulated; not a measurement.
{"formula": "Na2SiO3", "space_group": "Cmc2_1", "property": "relaxed structure and ground state", "method": {"name": "PBE0", "program": "dft", "in_general": "The crystal is relaxed with density functional theory in a plane-wave PAW code, using PBE0, a hybrid functional with a quarter of exact exchange, with spin. DFT starts from a learned potential's guess (PET-MAD or PET-OMat) where that lies near the starting structure, and from the starting structure too where the guess goes far. A few collinear magnetic orders are tried wherever a moment survives, and the relaxation keeps the starting symmetry unless such an order lowers it. All this is at 0 K, for perfectly ordered crystals, without zero-point energy, spin–orbit coupling, a Hubbard U or long-range dispersion forces. Here r²SCAN relaxes each crystal first and searches its magnetic orders. PBE0 then relaxes it again on a coarser k-mesh, and its energy is corrected to the usual mesh by the change that r²SCAN shows between the two. In HSE06, where we tested it, that leaves an error of about 2 meV per atom in an insulator, and up to 20 in a metal. Where both functionals give a crystal no moments and a gap of over 0.15 eV, and r²SCAN shows that the coarser mesh displaces its structure, that is corrected in the same way."}, "structure": {"cell": {"a": 10.528, "b": 6.087, "c": 4.817}, "sites": [["Na", "8b", 0.1656, 0.1609, 0], ["Si", "4a", 0, 0.3424, 0.4633], ["O", "4a", 0, 0.4158, 0.127], ["O", "8b", 0.1294, 0.2122, 0.5189]], "relaxed_in": "PBE0", "starting_structure": "a measured one from the Crystallography Open Database", "before_relaxation": {"space_group": "Cmc2_1", "cell": {"a": 10.43, "b": 6.02, "c": 4.81}, "sites": [["Na", "8b", 0.166, 0.161, 0], ["Si", "4a", 0, 0.334, 0.437], ["O", "4a", 0, 0.423, 0.105], ["O", "8b", 0.13, 0.214, 0.5]]}}, "values": {"volume_Å3_per_atom": 12.86, "density_g_per_cm3": 2.63, "formation_energy_eV_per_atom": -2.44, "band_gap_eV": 6.45, "least_direct_gap_eV": 6.75, "magnetic_order": "none"}, "measured": ["Measured at an unlisted temperature: a = 10.430 Å, b = 6.020 Å and c = 4.810 Å (Grund and Pizy, Acta Crystallographica 5, 837, 1952; COD 2310858). The relaxed volume is 2.2% larger. In the measured cell, the relaxed fractional coordinates put every atom within 0.08 Å of its measured place."], "notes_on_the_results": {"notes": ["Relaxed Na₂SiO₃: space group Cmc2_1, 12 atoms in the primitive cell, 12.86 Å³ per atom, 2.63 g/cm³", "Neighbours: Na has 5 O at 2.29 to 2.55 Å [distorted NaO₅ trigonal bipyramid]. Si has 4 O (2 at 1.60, 1 at 1.67 and 1 at 1.68 Å) [SiO₄ tetrahedron, angles 103 to 117°]. O1 has 2 Si at 1.67 and 1.68 Å (134° apart) and 2 Na at 2.41 Å. O2 has 1 Si at 1.60 Å and 4 Na at 2.29 to 2.55 Å. The shortest Na–Si distance is 3.04 Å, Si–Si 3.08 Å and Na–Na 3.10 Å.", "Formation energy: −2.440 eV per atom, from bcc Na (space group Im-3m), Si (space group Fd-3m) and O₂ molecules.", "Magnetism: no moments.", "r²SCAN had relaxed the crystal to 12.74 Å³ per atom.", "Band gap (PBE0): 6.45 eV, indirect, from the zone-boundary point k = (0, 0, 0.5) to Γ. The least direct gap is 6.75 eV, at Γ. On this structure r²SCAN's gap is 4.59 eV, and its least direct gap is 4.87 eV. Here k is in the reciprocal axes of the conventional cell."]}, "run_times": {"this_calculation": ["r²SCAN single point, 4 runs (12 atoms): from 7 s to 21 s (both of those: 252 k-points) on 4 vCPUs, summing to 51 s.", "r²SCAN relaxation (12 atoms, 72 k-points, 5 steps): 14 s on 4 vCPUs (Intel Xeon 6975P-C).", "PBE0 relaxation (12 atoms, 32 k-points, 5 steps): 45 s on 16 vCPUs (Intel Xeon).", "r²SCAN single point with band energies, 2 runs (12 atoms, 72 k-points): 9 s (bands at 15 k-points) and 17 s (bands at 86 k-points) on 4 vCPUs (Intel Xeon).", "PBE0 single point with band energies (12 atoms, 36 k-points, bands at 1 k-point): 14 s on 16 vCPUs (Intel Xeon).", "Together these used 22 vCPU-minutes."]}}